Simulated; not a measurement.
{"fragment": "SiH3F", "formula": "SiH3F", "face": "Rh(111)", "about": "Part of a network of reactions for the thermal atomic layer deposition of Rh on itself. The slab was cut from the crystal at rev-vdW-DF2's lattice (a = 3.811 Å), and is 6.6 Å thick, with its lowest 50% of atoms held. In rev-vdW-DF2's tests of this slab with Cl, CO and an adatom, a finer k-mesh than the energies' moved an energy of adsorption by up to 0.01 eV (0.6%), a wider cell (where the site was the same) by 0.04 eV (2.1%), and more held layers by 0.06 eV (3.0%), where the percentages are of those energies' mean size. The clean slab has no moment in rev-vdW-DF2, but r²SCAN+rVV10 has a magnetic state that is 3 meV an atom lower, which isn't used.", "method": "Plane-wave PAW DFT. rev-vdW-DF2 made the structures and vibrations, from starts that learned potentials proposed, and r²SCAN+rVV10, optB88-vdW and RPBE are single points on those structures. optB88-vdW is close kin to rev-vdW-DF2, so their agreement shows little, and RPBE has no dispersion, so it binds large fragments too weakly. A star marks what is adsorbed. Each fragment is alone in its cell on a clean face, where a film that grows is crowded and rough. Energies are electronic, with no zero-point energy unless they say so. The slab is Rh64, with its lowest 32 atoms held, in a cell of 1.01 nm² by 25 Å, with a dipole correction. Its k-mesh is 2×2 shifted for structures and 3×3 shifted for energies, which are extrapolated from a Gaussian smearing of 0.2 eV. Each energy had a search for lower electronic states. rev-vdW-DF2's also tested for a magnet, and the other methods have spin only where it found one. Free molecules and solids were relaxed in rev-vdW-DF2 too, in cells and meshes of their own, and each method has one cutoff for them and the slab. Atoms count as bonded within 1.22 times the sum of their covalent radii plus 0.1 Å, and hollows of different stacking aren't told apart. Wavenumbers are with the slab held still, so by the reduced mass the stretch of a bond to one of its atoms is too low, by up to about half where that atom is much the lighter.", "search": "The learned potential PET-MAD relaxed 40 starts, which were made by bringing the free molecule down onto the face, so a form that lies behind a barrier isn't among them. It then tried 16 changes to the lowest. Another learned potential relaxed 96 more starts. DFT relaxed 5 of the proposed structures.", "known_errors": ["Against 9 binding energies of H, O and small molecules on Ru, Rh and Ir, derived from measurements, the mean absolute error was 0.33 eV (29% of the mean size) in rev-vdW-DF2, 0.49 (43%) in r²SCAN+rVV10, 0.33 (29%) in optB88-vdW and 0.29 (25%) in RPBE. In rev-vdW-DF2, all of them were too strong. RPBE's error is mostly that of NH₃ and two alkanes, which it binds too weakly or not at all. In rev-vdW-DF2, 7 differences between them of over 0.2 eV (0.61 on average) were 25% off, and 100% had the right sign. So rev-vdW-DF2 missed our pass mark (0.2 eV and 25%, with differences under 50% off and 85% right in sign). Trends between faces are barely tested. No measured case had a halogen, a precursor or a large ligand, or was on Mo or a compound.", "A random 75 early fragments were searched again, about three times as hard and from another seed. In rev-vdW-DF2 that found a state over 0.1 eV lower (3% of a mean formation energy) in 6 of them, by at most 0.8 eV. The larger ones among them had had about 50 to 65 starts on PET-MAD, where later ones have 112."], "first_starts_that_became_something_else_on_PET-MAD": {"SiF* + 3 H*": 24, "SiHF* + 2 H*": 15}, "outcome": "No minimum was found in which it stays whole. In rev-vdW-DF2 the lowest of its starts relaxed to SiF* + 3 H*.", "run_times": ["a search for a fragment's poses with the learned potential PET-MAD (69 atoms): 271 s on 16 vCPUs (AMD EPYC).", "relaxations with a learned potential, and not DFT (69 atoms): 23 s on one shared H100.", "rev-vdW-DF2 relaxation of a slab, 6 runs (64 to 69 atoms): 27 to 1,113 s each on 16 vCPUs (AMD EPYC, Intel Xeon).", "rev-vdW-DF2 single point on a slab, with a search for lower electronic states, 2 runs (64 atoms): 18 to 247 s each on 16 vCPUs (AMD EPYC).", "r²SCAN+rVV10 single point on a slab, with a search for lower electronic states (64 atoms): 101 s on 16 vCPUs (AMD EPYC).", "optB88-vdW single point on a slab, with a search for lower electronic states (64 atoms): 40 s on 16 vCPUs (AMD EPYC).", "RPBE single point on a slab, with a search for lower electronic states (64 atoms): 29 s on 16 vCPUs (AMD EPYC)."]}